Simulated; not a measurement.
{"formula": "TlGaHfBr6", "space_group": "P-31c", "property": "orbital make-up of the electronic states", "method": {"name": "r²SCAN+rVV10, with Löwdin's projections of the states", "program": "our DFT code", "known_error": "In our tests on 61 crystals, our DFT code and VASP agreed within 0.05 eV on a centre and 1 point on a share nine times in ten, but another choice of orbitals often changes a share by 10 to 60% of itself, and typically moves a centre by 0.1 eV, or by 0.3 for an early metal's d and 0.7 for a metal's p."}, "notes": ["Our DFT code projects the states on free atoms' orbitals, made orthogonal by Löwdin's method, and our own script averages over energy, so counts and shares are approximate.", "A shell's centre is the mean energy of the middle 80% of its filled states, over all its element's atoms, and its marks are the means around their 10% and 90% points. Its count includes its share of the bonds, so a formally empty shell has one too.", "Energies are from the valence-band top, and states are counted down to −17 eV. A shell may have gaps between its marks, so its centre is a mean and needn't be a level. Weight in a distant band can pull a mark far out, and the centre too.", "The shares of the highest filled and the lowest empty state are means over any states that are degenerate with them. Those within 0.3 eV can differ, since a flatter band nearby can outweigh that state.", "The rest of the states lies in shells that aren't named, such as most elements' outer s, or in no orbital, as between the atoms. Most metals' empty p shells aren't projected on, so their neighbours' counts and shares take in part of that weight.", "These states are calculated without spin–orbit coupling, which would split Br 4p, Hf 5d and Tl 6p.", "The remaining notes are on the crystal's structure and ground state.", "The gap of a halide in r²SCAN+rVV10 is typically 25 to 35% too narrow, by our tests."], "structure": {"cell": {"a": 7.506, "c": 12.79}, "sites": [["Tl", "2b", 0, 0, 0], ["Ga", "2c", "1/3", "2/3", 0.25], ["Hf", "2d", "2/3", "1/3", 0.25], ["Br", "12i", 0.0427, 0.3898, 0.6318]], "relaxed_in": "r²SCAN+rVV10", "starting_structure": "a calculated one from the Alexandria database"}, "values": {"filled_shells": {"Tl 6s": {"electrons_per_atom": 2.0, "centre_eV": -3.94, "lower_mark_eV": -5.3, "upper_mark_eV": -1.0}, "Tl 6p": {"electrons_per_atom": 0.8, "centre_eV": null, "lower_mark_eV": null, "upper_mark_eV": -1.7}, "Ga 4s": {"electrons_per_atom": 1.9, "centre_eV": -2.8, "lower_mark_eV": -5.0, "upper_mark_eV": -0.2}, "Ga 4p": {"electrons_per_atom": 0.9, "centre_eV": null, "lower_mark_eV": null, "upper_mark_eV": -1.7}, "Hf 5d": {"electrons_per_atom": 2.5, "centre_eV": null, "lower_mark_eV": null, "upper_mark_eV": -1.7}, "Br 4p": {"electrons_per_atom": 5.3, "centre_eV": -2.44, "lower_mark_eV": -4.1, "upper_mark_eV": -1.1}}, "shares_within_0.3_eV_of_the_valence_band_top_percent": {"Br 4p": 52, "Ga 4s": 38, "Hf 5d": 6, "Tl 6s": 1, "Tl 6p": 1, "the rest": 2}, "shares_within_0.3_eV_of_the_conduction_band_bottom_percent": {"Hf 5d": 73, "Br 4p": 12, "Tl 6p": 7, "Ga 4p": 3, "the rest": 4}, "shares_of_the_highest_filled_state_percent": {"Br 4p": 52, "Ga 4s": 31, "Tl 6s": 8, "Hf 5d": 7, "the rest": 1}, "shares_of_the_lowest_empty_state_percent": {"Hf 5d": 72, "Tl 6p": 15, "Br 4p": 9, "Ga 4p": 2, "the rest": 3}}, "ground_state": {"method": "r²SCAN+rVV10", "program": "our DFT code", "energy_above_hull_meV_per_atom": 67, "magnetic_order": "none"}, "notes_on_the_results": {"notes": ["Part of Tl 6p lies far down, among the s bands, which pull its lower mark down to −14.7 eV, and can pull its centre too, which comes out at −5.08 eV, so neither is given as a value.", "Part of Ga 4p lies far down, among the s bands, which pull its lower mark down to −14.7 eV, and can pull its centre too, which comes out at −4.73 eV, so neither is given as a value.", "Part of Hf 5d lies far down, among the s bands, which pull its lower mark down to −12.3 eV, and can pull its centre too, which comes out at −3.87 eV, so neither is given as a value."]}, "run_times": {"this_property": ["Our DFT code, r²SCAN+rVV10 single point with density of states (18 atoms, 48 k-points, 405-point k-mesh for the density of states): 54 s on 16 vCPUs (Intel Xeon)."]}}